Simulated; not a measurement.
{"formula": "CrMn2Zn", "space_group": "P4/mmm", "property": "magnetic ground state among collinear orders", "method": {"name": "r²SCAN", "program": "dft", "known_error": "On metals of V to Ni other than oxides and halides in our tests, it told rightly whether a magnet has a net moment or is an antiferromagnet in 82 of 96, made strong magnets' net moments 14% too large on average, and gave moments to 13 of 22 that have no magnetic order. Its competing phases and elements may have used any of our builds. Put on one zero, their energies agreed within 0.13 meV per atom in nine of ten, but about one magnetic run in fifty ended in another state."}, "notes": ["The moments are spins alone, and a site's is that within a sphere whose radius is about 0.4 of its atom's shortest bond.", "Moments that are too large can reverse the polarisation's sign, as they do in iron.", "r²SCAN puts the magnetic metals Cr, Fe and Co too low in energy beside many of their compounds, so one that has been made can seem unstable, most of all where that element is among its competing phases.", "In our tests r²SCAN made most magnetic metals' net moments too large, a few by over half. A weak moment can be several times too large, and even a large one may not be real.", "r²SCAN's large moments on Mn made several metals' volumes over 5% too large in our tests."], "caution": "Some of these results are doubtful; see the notes after them.", "values": {"magnetic_order": "ferrimagnetic", "kind_of_order_is_decided_in_this_method": true, "net_moment_μB_per_formula_unit": 4.3, "magnetisation_T": 0.88, "site_moments_μB": {"Cr": -2.97, "Mn": 3.72, "Zn": -0.07}, "spin_polarisation_at_fermi_level_percent": -15, "list_of_orders": [{"order": "the ground state's order (spins opposed in all of the Cr–Mn pairs at 2.63 Å, none of the Mn–Mn pairs at 3.06 Å and none at 3.10 Å)", "energy_meV_per_magnetic_atom": 0}, {"order": "spins opposed in all of the Cr–Mn pairs at 2.63 Å, none of the Mn–Mn pairs at 3.06 Å and all at 3.10 Å", "energy_meV_per_magnetic_atom": 51}, {"order": "spins opposed in half of the Cr–Mn pairs at 2.63 Å, none of the Mn–Mn pairs at 3.06 Å and all at 3.10 Å", "energy_meV_per_magnetic_atom": 175}]}, "structure": {"cell": {"a": 3.029, "c": 6.172}, "sites": [["Cr", "1a", 0, 0, 0], ["Mn", "2h", 0.5, 0.5, 0.2487], ["Zn", "1b", 0, 0, 0.5]], "relaxed_in": "r²SCAN", "starting_structure": "a calculated one from the Alexandria database"}, "ground_state": {"method": "r²SCAN", "program": "dft", "energy_above_hull_meV_per_atom": 9}, "notes_on_the_results": {"notes": ["By their coarse meshes of k-points, the list's energies can be several meV off.", "The polarisation is averaged over about 0.1 eV, and is negative since it favours the minority spin.", "Spins are opposed in all of the Cr–Mn pairs at 2.63 Å and in none of the Cr–Cr pairs at 3.03 Å.", "This is the lowest state found from 14 collinear starts. The list's distances and energies, per Cr or Mn atom, are from rougher runs with fewer k-points, on the structure relaxed from parallel spins. Some spins of a parallel start turned over by themselves, so there is no relaxed parallel state to compare with. The list leaves out further states, from +191 up."]}}